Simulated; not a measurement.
{"material": "HfO2, as a (101) film at +3% biaxial strain", "series": ["HfO2, in a cell of 32 formula units, as a film at +3% strain: the film's plane changes", "Fluorite oxides, in a cell of 32 formula units, as a (101) film at +3% strain: the host changes", "HfO2, in a cell of 32 formula units, as a (101) film: the strain changes"], "method": "Plane-wave PAW DFT in our DFT code, with static nuclei, in a neutral periodic cell of 32 formula units, Hf32O64. Structures were searched with the learned potential PET-MAD, which also proposed the steps, and relaxed on r²SCAN+rVV10's forces at the k-point (¼, ¼, ¼). Values in r²SCAN, PBEsol and LDA are each relaxed again in that functional, on its own lattice, and HSE06's are single points on the r²SCAN+rVV10 structures. Energies, gaps and charges are taken on four k-points that include Γ, after a search for lower electronic states, which also tries spin in the main method, and in the others if the gap is narrow. A gap is between the last filled and the first empty level there, a defect's included. The smooth cutoff is centred at 570 eV, or 510 eV in HSE06. The film is a bulk cell with no surfaces, whose plane is held at this strain from the same composition's stress-free polar phase (positive is tensile). It can stretch and shear out of that plane. The polar phase's long axis is a, its polar and spacer layers alternate along b, and its polar axis is c. Space groups are those of the pure oxides. The starting state was tested for a plateau by relaxing its atoms further, towards 0.001 eV/Å, and then its cell if they moved, and any fall of over 0.5 meV per formula unit was kept. The reversed states and any minimum on a route weren't tested so. Coordinations are Hoppe's effective ones, with their weighted bond lengths. Uniform reversal is a climbing elastic band on which the rows of anions along c are held in step, as is the ions' net shift along a and b. The atoms are otherwise free. A barrier is its top over the starting state. That top wasn't tested for a second unstable direction, so a lower way may lie beside it. The polarisation is half the charge that a reversal moves along c, by Berry phases. Those phases, and the images' and the reversed state's energies, are at (¼, ¼, ¼). The steepest slope is the field along c at which the band's own path would run downhill throughout. Nothing is relaxed in a field, so it only estimates the intrinsic coercive field. Real films switch by nuclei and moving walls, at lower fields. The free path holds no atoms, and its barrier depends on the cell's size. It was searched with PET-MAD, on which its way between the saddles rests. The other methods have only the saddle that is highest in the main one.", "known_errors": ["The checks against measurements give mean differences, for r²SCAN+rVV10 unless another method is named. Our marks were set beforehand. A value's is in brackets, and changes between compositions or stresses have to be within 50% of their size, with 80% going the right way.", "The polarisation by the tetragonal route, against spontaneous ones inferred from Y-doped HfO2 films: 12% off on 3 values (mark 20%). This met our marks.", "That polarisation, against √3 times the remanent one of (111) HfO2 films with Ce, Y or Zr: 2.1 times as large on 5 values (mark 20%); the changes are 46% off; 2 of 2 go the right way. This missed our marks. A remanent value counts only the part of a film that is polar and switches.", "The steepest slope of a uniform reversal's energy against its polarisation, on the route where it's least, against the coercive fields along c of (111) HfO2 films with Ce, Y or Zr: 7.7 times as large on 5 values (mark 50%). This missed our marks. Films switch by nuclei and moving walls.", "Barriers have no measured values. Other dopants weren't checked, nor the effects of vacancies or strain.", "VASP's r²SCAN+rVV10 differs by 4% on 22 barriers (of 74 meV per formula unit on average).", "In undoped crystals, on 24 barriers (of 106 meV per formula unit on average), the differences from the RPA are 5% for r²SCAN+rVV10, 7% for r²SCAN, 5% for PBEsol, 9% for LDA and 12% for HSE06.", "The free path is searched twice, the second time harder, and the lower sound one is kept. ", "Our DFT code warns that the Berry phases' mesh is coarse, but 2×2×4 k-points changed 15 polarisations by 0.3% at most.", "Another quasi-random arrangement of the dopants changed 48 uniform barriers by 11% on average, and 37 meV per formula unit at most."], "doubts": ["Some of these results are doubtful; see the notes after them."], "starting_state": {"r²SCAN+rVV10": {"a_b_c_A": [5.254, 5.169, 5.056], "angles_deg": [90.0, 93.1, 90.0], "volume_per_cation_site_A3": 34.28, "by_element": {"Hf": {"coordination": 6.6, "bond_A": 2.144, "bader_charge_e": 2.74}, "O": {"coordination": 3.4, "bond_A": 2.145, "bader_charge_e": -1.37}}, "mean_anion_shifts_from_fluorite_A": {"tetragonal_along_a": 0.365, "polar_along_c": 0.248, "antipolar_along_c": 0.254}, "mean_stress_in_the_plane_GPa": 10.0}, "gap_eV": {"r²SCAN+rVV10": 4.85, "HSE06": 6.02}}, "uniform_reversal": {"by the tetragonal structure": {"motion": "The threefold oxygens go back through their fluorite sites, and the same layers end polar.", "barrier_meV_per_formula_unit": {"r²SCAN+rVV10": 34.3, "r²SCAN": 31.4, "HSE06": 35.5}, "polarisation_uC_per_cm2": {"r²SCAN+rVV10": 44.1, "r²SCAN": 40.4, "PBEsol": 44.7, "LDA": 48.4}, "reversed_state's_energy_meV_per_formula_unit": {"r²SCAN+rVV10": 0.0, "r²SCAN": 0.0, "PBEsol": 0.0, "LDA": 0.0}, "no_field": "In r²SCAN+rVV10, r²SCAN, PBEsol and LDA the band takes another way, or is too irregular for one.", "r²SCAN+rVV10": {"tetragonal_minimum": "a distorted one, in which only 25% of the Hf and Zr that could have eight bonds keep them", "polarisation_normal_to_the_film_uC_per_cm2": 30.9, "anions'_mean_travel_against_the_cations_A": 0.497, "effective_charge_of_an_anion_over_that_travel_e": -1.9, "images": {"charge_switched_uC_per_cm2": [0.0, 7.9, 16.1, 23.8, 31.5, 39.0, 45.9, 44.3, 44.1, 44.1, 44.1, 44.2, 44.2, 44.1, 44.3, 44.3, 41.6, 56.1, 70.5, 88.3], "energy_meV_per_formula_unit": [0.0, 5.8, 15.9, 21.4, 18.5, 9.4, 6.1, 12.4, 22.2, 31.1, 34.0, 32.8, 30.4, 27.7, 34.4, 21.8, 8.3, 17.8, 17.7, 0.0], "largest_force_left_eV_per_A": 0.04}}, "top": {"r²SCAN+rVV10": {"a_b_c_A": [5.21, 5.169, 5.03], "angles_deg": [89.8, 93.9, 89.8], "volume_per_cation_site_A3": 33.78, "by_element": {"Hf": {"coordination": 6.3, "bond_A": 2.122, "bader_charge_e": 2.73}, "O": {"coordination": 3.2, "bond_A": 2.125, "bader_charge_e": -1.37}}, "mean_anion_shifts_from_fluorite_A": {"tetragonal_along_a": 0.316, "polar_along_c": -0.001, "antipolar_along_c": -0.09}, "mean_stress_in_the_plane_GPa": 2.3}, "gap_eV": {"r²SCAN+rVV10": 5.14, "HSE06": 6.32}}}, "with the layers changing roles": {"motion": "The spacer layers turn polar as the polar ones turn into spacers. Halfway is the Pbcn structure, or the tetragonal one where the antipolar shift vanishes.", "barrier_meV_per_formula_unit": {"r²SCAN+rVV10": 58.4, "r²SCAN": 8.0, "PBEsol": 56.8, "LDA": 99.3, "HSE06": 24.8}, "HSE06_along_the_band": {"about": "The r²SCAN+rVV10 top is image 4, where the start is 0. HSE06 was run on each inner image whose r²SCAN+rVV10 energy over the start is positive and exceeds 80% of HSE06's at that top, and its highest counts as its top. Its own path wasn't relaxed.", "energy_by_image_meV_per_formula_unit": {"2": 11.9, "3": 24.7, "4": 21.7, "5": 12.5, "6": 2.6, "7": 12.4, "8": 21.8, "9": 24.8, "10": 12.0}}, "another_way": "In r²SCAN+rVV10 this band keeps an antipolar shift halfway, as the Pbcn structure does. A second band to the same state, begun by the tetragonal structure, has a barrier of 21.4 meV per formula unit. So this route's other values aren't for the lowest way to that state. It's also under the other routes' barriers to reversal.", "polarisation_uC_per_cm2": {"r²SCAN+rVV10": 44.1, "r²SCAN": 40.4, "PBEsol": 44.7, "LDA": 48.2}, "steepest_slope_as_a_field_there_and_back_MV_per_cm": {"r²SCAN+rVV10": [11.7, 11.7], "r²SCAN": [19.3, 16.3], "PBEsol": [15.2, 15.3], "LDA": [19.8, 20.4]}, "reversed_state's_energy_meV_per_formula_unit": {"r²SCAN+rVV10": 0.0, "r²SCAN": 0.0, "PBEsol": 0.0, "LDA": 0.0}, "antipolar_shift_near_halfway_A": {"r²SCAN+rVV10": 0.37, "r²SCAN": 0.28, "PBEsol": 0.37, "LDA": 0.35}, "r²SCAN+rVV10": {"polarisation_normal_to_the_film_uC_per_cm2": 30.9, "anions'_mean_travel_against_the_cations_A": 0.497, "effective_charge_of_an_anion_over_that_travel_e": -1.9, "images": {"charge_switched_uC_per_cm2": [0.0, 9.3, 20.0, 29.8, 38.0, 40.5, 44.1, 47.7, 49.9, 58.1, 68.0, 79.0, 88.3], "energy_meV_per_formula_unit": [0.0, 7.6, 24.4, 48.3, 58.6, 56.4, 53.7, 56.3, 58.5, 48.5, 24.3, 7.5, 0.0], "largest_force_left_eV_per_A": 0.05}}, "top": {"r²SCAN+rVV10": {"a_b_c_A": [5.461, 5.169, 5.064], "angles_deg": [90.0, 90.6, 90.0], "volume_per_cation_site_A3": 35.74, "by_element": {"Hf": {"coordination": 5.8, "bond_A": 2.09, "bader_charge_e": 2.74}, "O": {"coordination": 2.9, "bond_A": 2.09, "bader_charge_e": -1.37}}, "mean_anion_shifts_from_fluorite_A": {"tetragonal_along_a": 0.493, "polar_along_c": 0.039, "antipolar_along_c": 0.32}, "mean_stress_in_the_plane_GPa": 3.2}, "gap_eV": {"r²SCAN+rVV10": 5.52, "HSE06": 6.7}}}, "across the cation planes": {"motion": "The threefold oxygens go on through a plane of cations, by the Pbcm structure. That moves charge the opposite way to the other two routes.", "barrier_meV_per_formula_unit": {"r²SCAN+rVV10": 212.3, "r²SCAN": 226.0, "PBEsol": 211.3, "LDA": 210.7, "HSE06": 239.6}, "polarisation_uC_per_cm2": {"r²SCAN+rVV10": 74.0, "r²SCAN": 76.9, "PBEsol": 73.6, "LDA": 72.3}, "steepest_slope_as_a_field_there_and_back_MV_per_cm": {"r²SCAN+rVV10": [19.7, 19.8], "r²SCAN": [20.4, 20.4], "PBEsol": [19.9, 19.9], "LDA": [20.9, 20.9]}, "reversed_state's_energy_meV_per_formula_unit": {"r²SCAN+rVV10": 0.0, "r²SCAN": 0.0, "PBEsol": 0.0, "LDA": 0.0}, "r²SCAN+rVV10": {"polarisation_normal_to_the_film_uC_per_cm2": 51.9, "anions'_mean_travel_against_the_cations_A": 0.767, "effective_charge_of_an_anion_over_that_travel_e": -2.06, "images": {"charge_switched_uC_per_cm2": [0.0, 9.2, 21.7, 38.0, 55.7, 74.0, 92.3, 110.0, 126.3, 138.8, 148.0], "energy_meV_per_formula_unit": [0.0, 12.5, 56.1, 124.9, 187.2, 211.9, 187.2, 124.9, 56.0, 12.4, 0.0], "largest_force_left_eV_per_A": 0.05}}, "top": {"r²SCAN+rVV10": {"a_b_c_A": [5.263, 5.169, 4.987], "angles_deg": [90.0, 93.8, 90.0], "volume_per_cation_site_A3": 33.85, "by_element": {"Hf": {"coordination": 6.0, "bond_A": 2.133, "bader_charge_e": 2.73}, "O": {"coordination": 3.0, "bond_A": 2.121, "bader_charge_e": -1.36}}, "mean_anion_shifts_from_fluorite_A": {"tetragonal_along_a": 0.35, "polar_along_c": 0.623, "antipolar_along_c": 0.623}, "mean_stress_in_the_plane_GPa": 13.7}, "gap_eV": {"r²SCAN+rVV10": 4.64, "HSE06": 5.6}}}}, "easiest_uniform_route": {"r²SCAN+rVV10": "with the layers changing roles", "r²SCAN": "with the layers changing roles", "note": "r²SCAN+rVV10 counts the second band with the layers changing roles. The other methods have only the first bands."}, "lowest_free_path_found": {"search": "PET-MAD relaxed 41 paths, towards 3 reversed states. The one that was kept, by its r²SCAN+rVV10 top, began as the route with the layers changing roles, taken as a moving front. It has 2 high summits in PET-MAD, of which r²SCAN+rVV10 refined 2. No path began from the second, lower band with the layers changing roles, which might have led to a lower one.", "barrier_meV_per_formula_unit": {"r²SCAN+rVV10": 21.4, "LDA": 10.1, "HSE06": 14.0}, "note": "Its rows of oxygen are in step at its top, as at a saddle of uniform reversal, though a single atom can lead the motion there.", "r²SCAN+rVV10": {"barrier_eV_per_cell": 0.68, "rows_of_oxygen_at_the_top": {"under a fifth of the way": 0, "on their way": 16, "over four fifths of the way": 0}}, "top": {"r²SCAN+rVV10": {"a_b_c_A": [5.272, 5.169, 5.025], "angles_deg": [90.0, 93.2, 90.0], "volume_per_cation_site_A3": 34.18, "by_element": {"Hf": {"coordination": 6.2, "bond_A": 2.106, "bader_charge_e": 2.73}, "O": {"coordination": 3.1, "bond_A": 2.108, "bader_charge_e": -1.37}}, "mean_anion_shifts_from_fluorite_A": {"tetragonal_along_a": 0.387, "polar_along_c": -0.109, "antipolar_along_c": 0.226}, "mean_stress_in_the_plane_GPa": -0.2}, "gap_eV": {"r²SCAN+rVV10": 5.13, "HSE06": 6.3}}}, "changes": {"from": "HfO2, as a (101) film at 0% biaxial strain", "the barrier to uniform reversal by the tetragonal structure, in meV per formula unit": {"r²SCAN+rVV10": -53.2, "r²SCAN": -55.0, "HSE06": -47.7, "methods_agree_on_the_sign": "yes among these, but there is no value in LDA"}, "the barrier to uniform reversal with the layers changing roles, in meV per formula unit": {"r²SCAN+rVV10": -17.5, "r²SCAN": -46.5, "PBEsol": -13.7, "LDA": -0.4, "HSE06": -17.9, "methods_agree_on_the_sign": "too close to tell"}, "the barrier to uniform reversal across the cation planes, in meV per formula unit": {"r²SCAN+rVV10": 39.1, "r²SCAN": 38.9, "PBEsol": 35.7, "LDA": 38.3, "HSE06": 38.5, "methods_agree_on_the_sign": "yes"}, "the barrier on the lowest free path found, in meV per formula unit": {"methods_agree_on_the_sign": "yes among these, but there is no value in r²SCAN and PBEsol", "note": "The two paths lead to different reversed states, by different routes, which the methods can rank differently. The two paths differ in kind, as only one has its rows in step at its top."}, "the polarisation that reverses by the tetragonal structure, in μC/cm²": {"r²SCAN+rVV10": -9.9, "r²SCAN": -11.7, "PBEsol": -9.7, "LDA": -8.4, "methods_agree_on_the_sign": "yes"}, "the polarisation that reverses across the cation planes, in μC/cm²": {"r²SCAN+rVV10": 5.9, "r²SCAN": 7.6, "PBEsol": 5.9, "LDA": 4.9, "methods_agree_on_the_sign": "yes"}}, "r²SCAN+rVV10_structure_at_the_top_by_the_tetragonal_structure": {"cell_A": [[10.414, 0.033, -0.336], [0.0, 10.338, 0.0], [-0.362, 0.033, 10.054]], "fractional_positions": {"Hf": "0.0018 0.0101 0.0116; 0.9846 0.0158 0.5252; 0.0058 0.2536 0.2635; 0.0093 0.2698 0.7599; 0.0018 0.5101 0.0116; 0.9846 0.5158 0.5252; 0.0058 0.7536 0.2635; 0.0093 0.7698 0.7599; 0.2483 0.9874 0.2710; 0.2654 0.9869 0.7576; 0.2415 0.2457 0.0220; 0.2441 0.2308 0.5208; 0.2483 0.4874 0.2710; 0.2654 0.4869 0.7576; 0.2415 0.7457 0.0220; 0.2441 0.7308 0.5208; 0.4846 0.0158 0.0252; 0.5019 0.0101 0.5116; 0.5092 0.2698 0.2599; 0.5057 0.2536 0.7635; 0.4846 0.5158 0.0252; 0.5018 0.5101 0.5116; 0.5093 0.7698 0.2599; 0.5058 0.7536 0.7635; 0.7654 0.9869 0.2576; 0.7483 0.9874 0.7711; 0.7441 0.2308 0.0208; 0.7415 0.2457 0.5220; 0.7654 0.4869 0.2576; 0.7483 0.4874 0.7711; 0.7441 0.7308 0.0208; 0.7415 0.7457 0.5220", "O": "0.1501 0.1228 0.1479; 0.0912 0.1128 0.3958; 0.1461 0.1261 0.6536; 0.0850 0.1502 0.9062; 0.0995 0.3715 0.1339; 0.1645 0.3483 0.3760; 0.1050 0.3802 0.6298; 0.1601 0.3874 0.8875; 0.1501 0.6228 0.1479; 0.0912 0.6128 0.3958; 0.1461 0.6261 0.6536; 0.0850 0.6502 0.9062; 0.0995 0.8715 0.1339; 0.1645 0.8483 0.3760; 0.1051 0.8802 0.6298; 0.1601 0.8874 0.8874; 0.3967 0.1438 0.1466; 0.3396 0.1120 0.4034; 0.4013 0.1094 0.6509; 0.3363 0.1238 0.8981; 0.3496 0.3906 0.1311; 0.4102 0.3814 0.3811; 0.3527 0.3570 0.6372; 0.4155 0.3828 0.8824; 0.3967 0.6438 0.1466; 0.3396 0.6120 0.4035; 0.4013 0.6094 0.6509; 0.3363 0.6238 0.8982; 0.3496 0.8906 0.1311; 0.4102 0.8814 0.3811; 0.3527 0.8570 0.6372; 0.4155 0.8828 0.8824; 0.6461 0.1260 0.1536; 0.5850 0.1502 0.4062; 0.6501 0.1228 0.6479; 0.5912 0.1128 0.8958; 0.6050 0.3802 0.1299; 0.6601 0.3874 0.3875; 0.5995 0.3715 0.6339; 0.6645 0.3483 0.8760; 0.6461 0.6260 0.1536; 0.5850 0.6502 0.4062; 0.6501 0.6228 0.6479; 0.5912 0.6128 0.8958; 0.6050 0.8802 0.1299; 0.6601 0.8874 0.3875; 0.5995 0.8715 0.6339; 0.6645 0.8483 0.8760; 0.9013 0.1094 0.1509; 0.8363 0.1238 0.3982; 0.8967 0.1438 0.6466; 0.8396 0.1120 0.9035; 0.8527 0.3570 0.1372; 0.9155 0.3828 0.3824; 0.8496 0.3906 0.6311; 0.9102 0.3814 0.8811; 0.9013 0.6094 0.1509; 0.8363 0.6238 0.3982; 0.8967 0.6438 0.6466; 0.8396 0.6120 0.9035; 0.8527 0.8570 0.1372; 0.9155 0.8828 0.3824; 0.8496 0.8906 0.6311; 0.9102 0.8814 0.8811"}}, "notes_on_the_results": {"doubts": ["In LDA the band by the tetragonal structure settled on another way than in r²SCAN+rVV10, so its top (30.9 meV per formula unit) isn't counted as this route's barrier.", "The free path reaches the same state as the route with the layers changing roles over a lower top whose rows are also in step, so that band's barrier may be only an upper bound. The rest of the free path needn't be uniform, though.", "The structure found as the free path's top lies no higher than an end of its path in r²SCAN (-3.9 meV per formula unit) and PBEsol (-0.6 meV per formula unit), so it's no top there, and isn't given as a barrier.", "On the free path HSE06 has only a point at the r²SCAN+rVV10 top, and is much lower there. Its own top may lie elsewhere on that path and be higher.", "The free path's top lies at 1.29 eV a cell in PET-MAD and 0.69 in r²SCAN+rVV10, where an atom has moved 0.45 Å from the path. So the search is a poor guide here, and it wasn't tested that this saddle still joins the two states."]}, "run_times": ["tighter r²SCAN+rVV10 relaxations of the phases in our DFT code, 7 runs (96 atoms): 50 to 188 s each on 8 vCPUs (AMD EPYC, Intel Xeon).", "one route's r²SCAN+rVV10 relaxations and elastic bands in our DFT code, with starts and steps from PET-MAD, 5 runs (96 atoms): 622 to 3,432 s each on 8 vCPUs (AMD EPYC, AMD EPYC 9755, Intel Xeon).", "a search for paths with PET-MAD, and its r²SCAN+rVV10 saddles in our DFT code, 5 runs (96 atoms): 1,229 to 2,047 s each on 16 vCPUs (AMD EPYC, AMD EPYC 9755, Intel Xeon).", "r²SCAN+rVV10 single points in our DFT code, with a search for lower electronic states and Bader charges (96 atoms): 2,456 s on 8 vCPUs (Intel Xeon).", "the phases, bands and saddle relaxed again in r²SCAN, in our DFT code, with steps from PET-MAD (96 atoms): 4,291 s on 8 vCPUs (Intel Xeon).", "tighter r²SCAN relaxations of the phases in our DFT code (96 atoms): 488 s on 8 vCPUs (AMD EPYC 9755).", "r²SCAN single points in our DFT code, with a search for lower electronic states (96 atoms): 1,519 s on 8 vCPUs (AMD EPYC 9755).", "the phases, bands and saddle relaxed again in PBEsol, in our DFT code, with steps from PET-MAD (96 atoms): 1,924 s on 8 vCPUs (Intel Xeon).", "tighter PBEsol relaxations of the phases in our DFT code (96 atoms): 301 s on 8 vCPUs (Intel Xeon).", "PBEsol single points in our DFT code, with a search for lower electronic states (96 atoms): 258 s on 8 vCPUs (Intel Xeon).", "the phases, bands and saddle relaxed again in LDA, in our DFT code, with steps from PET-MAD (96 atoms): 2,987 s on 8 vCPUs (Intel Xeon).", "tighter LDA relaxations of the phases in our DFT code (96 atoms): 301 s on 8 vCPUs (Intel Xeon).", "LDA single points in our DFT code, with a search for lower electronic states (96 atoms): 332 s on 8 vCPUs (AMD EPYC 9755).", "HSE06 single points in our DFT code, with a search for lower electronic states, 2 runs (96 atoms): 78 to 85 s each on one H100.", "r²SCAN+rVV10 single points in our DFT code, with a search for lower electronic states and Berry phases (96 atoms): 3,714 s on 8 vCPUs (AMD EPYC 9755).", "r²SCAN single points in our DFT code, with a search for lower electronic states and Berry phases (96 atoms): 4,898 s on 8 vCPUs (AMD EPYC 9755).", "PBEsol single points in our DFT code, with a search for lower electronic states and Berry phases (96 atoms): 551 s on 8 vCPUs (AMD EPYC).", "LDA single points in our DFT code, with a search for lower electronic states and Berry phases (96 atoms): 1,333 s on 8 vCPUs (AMD EPYC 9755).", "r²SCAN+rVV10 single points in our DFT code, with a search for lower electronic states (96 atoms): 283 s on 8 vCPUs (AMD EPYC 9755)."]}